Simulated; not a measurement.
{"material": "amorphous SiO₂/largely crystalline HfO₂ with an oxide layer of 75% Pm and 25% Lu", "family": "dipole layers between amorphous silica and largely crystalline hafnia", "design": {"dopant": "Pm", "codopant": "Lu", "share": 25}, "added_cations_1e14_per_cm2": {"Lu": 1.81, "Pm": 5.44}, "method": "Learned potentials made this structure. NEP89 quenched the two films, and PET-MAD relaxed them, and then, with every mass set to 25 u, melted the middle of the stack at 5000 K, held it at 3200 K for 4.5 ps, cooled it to 1400 K in 9 ps and then to 100 K, and relaxed it. r²SCAN in our DFT code at 500 eV (PAW, Γ point, dipole correction) then relaxed it for up to 12 steps, towards 0.12 eV/Å. Atoms tagged 0 stayed where the potentials put them, and those tagged 2 moved as one body. The undoped stacks' and crystalline oxides' values were calculated beforehand in our DFT code, with the same PAW files. A threshold shift is the vacuum step of a blank, which is the same stack with a layer of HfO₂, less this stack's. The learned potential is poor for open 4f shells, so it melted La in place of Pm, and only the DFT relaxation tells the two apart. There Pm is trivalent, with its 4f electrons held in the core, so their levels are left out of the gap.", "check_against_measurements": "This method missed its check: for six elements, differences between mean shifts were 0.32 V off, where 0.25 was allowed and predicting no change gives 0.44. That supports a large change's direction, and not its size. The other quantities are unchecked. No measured shift was compared for Lu. No measured shift was compared for Pm.", "limits": "There is no silicon channel, gate metal or fixed charge, and the layer was put at the interface by hand. The potentials have no explicit long-range electrostatics. PET-MAD's energies favour large dipoles more than r²SCAN's do, so it probably exaggerates differences between layers. The slab's free faces can set its gap. The melt's height is fixed by an assumed volume for each oxide, which the added thickness mostly repeats.", "note": "This is one small glass. Its step scatters from glass to glass by 0.6 to 1.2 V, depending on the layer, so only the mean of many is a prediction. A state's shares are as our DFT code divides it among the atoms, and another division would give other shares.", "caution": "Some of these results are doubtful; see the notes after them.", "zero_of_the_shifts": "The blank only adds HfO₂ to HfO₂, which should shift nothing, yet its vacuum step lies 0.26 ± 0.05 V from that of the stack with no layer, for an unknown cause. So the zero of these shifts is unsure by about that much, and those from the blank were mostly more negative than the measured ones.", "threshold_shift_of_all_cells_V": {"mean": -0.465, "standard_error": 0.071, "cells": 128, "mean_from_the_stack_with_no_layer": -0.201}, "r2SCAN": {"vacuum_step_hafnia_less_silica_eV": -1.855, "slab_gap_eV": 3.824, "highest_filled_state_shares": {"O": 0.95, "Si": 0.04, "Hf": 0.0, "Pm": 0.0, "Lu": 0.0}, "lowest_empty_state_shares": {"O": 0.4, "Si": 0.0, "Hf": 0.6, "Pm": 0.0, "Lu": 0.0}, "threshold_shift_V": 0.178, "largest_force_left_eV_per_angstrom": 0.231, "dopants": {"Lu": {"effective_coordination_number": 4.98, "oxygen_bond_angstrom": 2.183, "share_of_its_oxygens_on_Si": 0.09, "share_of_its_oxygens_on_Hf": 0.82}, "Pm": {"effective_coordination_number": 5.0, "oxygen_bond_angstrom": 2.347, "share_of_its_oxygens_on_Si": 0.5, "share_of_its_oxygens_on_Hf": 0.5}}, "Si_O_Si_bridges": 43, "oxygens_on_one_Si": 11, "O_O_bonds": 0}, "structure_from_the_learned_potentials": {"cell_angstrom": [10.5, 10.5, 29.0], "elements": "O O O O Si O O Si Si Si O O Si O O O O Si Si O O O O O Si Si O Si O O O O O Si Si Si O Si Si Si Si O O O O O O Si O O O O O O O O O O Si Si Si O O Si O O Si O O O Si O O O Hf O O Hf O O O Hf O O Hf O Hf Hf O O O O Hf Hf Hf O O O Hf Hf O O O O O O O Hf Hf Hf Hf O O Hf Hf O O O O Hf O O Hf Hf O Hf O Hf O O O Hf O O O O O O Hf O O O O O Pm O O Pm Pm O O O O O O Lu O Lu Pm O O Pm O Pm", "tags": "01001011111001110110111010011010100000000111001001101010000100000110111021211212122221222112111221122222221111111222111112112112121212122222121111111111111111111111", "positions_angstrom": [[6.782, 2.084, 7.383], [0.429, 7.187, 17.956], [2.41, 1.189, 8.181], [6.141, 0.869, 5.144], [1.535, 5.279, 11.956], [6.708, 7.78, 6.412], [4.388, 7.773, 11.696], [9.31, 10.251, 11.44], [10.125, 5.05, 9.698], [5.522, 7.089, 10.688], [5.258, 3.06, 12.287], [4.824, 8.987, 5.265], [7.979, 6.825, 6.83], [5.498, 5.567, 11.706], [4.783, 6.335, 9.425], [1.05, 4.805, 10.46], [10.348, 5.186, 8.065], [2.611, 0.302, 9.579], [8.473, 7.556, 9.792], [9.706, 1.882, 7.786], [1.866, 0.721, 10.965], [0.363, 5.037, 13.022], [9.705, 6.573, 10.252], [5.014, 4.557, 7.581], [5.48, 10.244, 10.711], [10.426, 5.354, 6.45], [1.465, 5.712, 5.998], [1.637, 0.023, 12.446], [2.118, 9.307, 9.209], [2.702, 5.34, 8.276], [8.979, 4.088, 10.356], [10.083, 3.88, 5.894], [0.146, 9.857, 12.282], [9.359, 0.531, 8.62], [7.016, 2.098, 5.771], [4.957, 0.007, 5.872], [5.346, 5.989, 5.322], [6.513, 0.741, 8.24], [1.21, 9.049, 7.904], [5.143, 7.518, 5.932], [9.977, 2.309, 6.24], [7.229, 6.818, 10.564], [8.397, 0.563, 12.504], [1.848, 1.154, 13.559], [9.336, 6.486, 5.955], [7.905, 10.429, 8.259], [4.113, 0.217, 10.01], [2.366, 6.455, 7.149], [0.948, 1.643, 5.905], [5.897, 8.772, 10.169], [6.374, 0.971, 9.865], [7.331, 5.355, 7.019], [8.784, 8.922, 10.647], [8.602, 1.874, 5.431], [4.181, 3.824, 10.07], [1.222, 7.476, 7.694], [6.362, 3.542, 5.37], [3.753, 7.246, 6.795], [2.174, 0.802, 6.585], [3.109, 7.668, 12.641], [5.979, 4.816, 6.3], [10.334, 9.829, 8.179], [5.356, 10.391, 7.469], [4.13, 4.898, 8.897], [1.809, 9.721, 6.556], [1.877, 6.891, 11.939], [4.479, 4.31, 11.629], [3.577, 0.885, 5.764], [9.476, 0.861, 10.214], [2.996, 4.567, 12.272], [0.34, 8.472, 16.798], [8.545, 7.534, 8.15], [7.582, 5.556, 22.03], [9.344, 2.136, 20.082], [2.33, 6.676, 22.326], [2.186, 6.948, 20.123], [2.516, 4.088, 19.59], [9.332, 1.424, 22.328], [0.737, 9.628, 17.883], [7.58, 8.083, 21.838], [5.539, 6.936, 16.241], [4.08, 4.092, 23.426], [4.072, 2.835, 21.843], [5.831, 8.048, 23.789], [2.33, 1.427, 22.328], [6.665, 1.924, 14.891], [5.833, 6.674, 22.321], [4.08, 9.341, 23.424], [2.333, 5.242, 23.856], [7.788, 4.144, 13.59], [3.548, 6.998, 14.066], [0.578, 8.082, 21.84], [7.635, 8.32, 19.833], [2.438, 0.357, 18.208], [4.102, 2.779, 19.764], [5.834, 5.24, 23.85], [0.579, 2.833, 21.845], [4.016, 6.532, 18.365], [7.4, 7.696, 15.941], [5.832, 1.425, 22.326], [9.332, 2.797, 23.798], [2.328, 8.049, 23.796], [5.831, 10.489, 23.853], [2.332, 10.491, 23.854], [4.08, 0.31, 22.034], [7.58, 2.832, 21.842], [7.538, 7.218, 18.09], [7.649, 3.629, 15.5], [7.457, 2.782, 19.57], [0.695, 2.84, 19.619], [4.098, 8.183, 19.652], [3.532, 3.275, 14.798], [5.966, 9.393, 19.55], [0.581, 9.338, 23.425], [7.582, 9.337, 23.423], [9.332, 10.487, 23.855], [5.862, 6.895, 20.153], [2.487, 5.003, 16.627], [9.293, 2.442, 15.559], [9.207, 5.839, 18.178], [9.345, 6.854, 20.107], [7.582, 0.308, 22.036], [2.111, 5.644, 18.446], [5.931, 5.705, 18.145], [9.33, 8.046, 23.792], [0.535, 8.485, 19.769], [7.808, 4.638, 18.833], [7.583, 4.091, 23.423], [5.85, 1.65, 20.23], [9.33, 5.24, 23.852], [6.612, 9.614, 16.18], [0.582, 4.089, 23.429], [2.288, 1.59, 20.18], [5.83, 2.8, 23.794], [2.352, 9.451, 19.85], [0.582, 0.306, 22.035], [0.583, 5.555, 22.036], [2.33, 2.799, 23.8], [9.333, 6.674, 22.323], [4.072, 8.085, 21.84], [9.267, 9.434, 19.805], [4.08, 5.558, 22.035], [7.358, 1.786, 17.909], [7.826, 7.62, 14.062], [7.544, 2.647, 11.591], [2.762, 0.471, 16.146], [2.655, 9.267, 12.907], [8.753, 6.05, 12.742], [1.481, 2.568, 15.576], [5.564, 0.155, 12.249], [8.53, 5.603, 16.264], [1.134, 1.957, 17.886], [9.327, 8.672, 16.287], [5.453, 4.106, 19.279], [1.485, 8.19, 15.754], [4.135, 5.211, 15.342], [5.938, 4.432, 16.478], [5.854, 0.305, 17.972], [4.497, 1.504, 13.863], [3.967, 9.324, 17.92], [4.122, 1.562, 18.199], [8.349, 0.398, 15.004], [0.222, 4.589, 18.618], [3.644, 8.776, 15.673]]}, "structure_after_r2SCAN": {"cell_angstrom": [10.5, 10.5, 29.0], "elements": "O O O O Si O O Si Si Si O O Si O O O O Si Si O O O O O Si Si O Si O O O O O Si Si Si O Si Si Si Si O O O O O O Si O O O O O O O O O O Si Si Si O O Si O O Si O O O Si O O O Hf O O Hf O O O Hf O O Hf O Hf Hf O O O O Hf Hf Hf O O O Hf Hf O O O O O O O Hf Hf Hf Hf O O Hf Hf O O O O Hf O O Hf Hf O Hf O Hf O O O Hf O O O O O O Hf O O O O O Pm O O Pm Pm O O O O O O Lu O Lu Pm O O Pm O Pm", "tags": "01001011111001110110111010011010100000000111001001101010000100000110111021211212122221222112111221122222221111111222111112112112121212122222121111111111111111111111", "positions_angstrom": [[6.782, 2.084, 7.383], [0.587, 7.311, 17.186], [2.41, 1.189, 8.181], [6.141, 0.869, 5.144], [1.576, 5.218, 11.884], [6.708, 7.78, 6.412], [4.08, 7.762, 11.203], [9.246, 10.205, 11.386], [10.097, 5.018, 9.668], [5.496, 7.1, 10.603], [5.389, 3.104, 12.172], [4.824, 8.987, 5.265], [7.979, 6.825, 6.83], [5.421, 5.68, 11.724], [4.879, 6.284, 9.328], [1.013, 4.731, 10.44], [10.348, 5.186, 8.065], [2.593, 0.316, 9.571], [8.435, 7.529, 9.774], [9.706, 1.882, 7.786], [1.825, 0.835, 10.902], [0.573, 4.774, 13.07], [9.695, 6.549, 10.236], [5.014, 4.557, 7.581], [5.443, 10.225, 10.708], [10.426, 5.354, 6.45], [1.465, 5.712, 5.998], [1.512, 0.07, 12.334], [2.092, 9.317, 9.224], [2.702, 5.34, 8.276], [8.957, 4.08, 10.339], [10.083, 3.88, 5.894], [0.117, 9.748, 12.098], [9.359, 0.531, 8.62], [7.016, 2.098, 5.771], [4.957, 0.007, 5.872], [5.346, 5.989, 5.322], [6.513, 0.741, 8.24], [1.21, 9.049, 7.904], [5.143, 7.518, 5.932], [9.977, 2.309, 6.24], [7.205, 6.752, 10.488], [8.404, 0.54, 12.49], [1.386, 1.175, 13.484], [9.336, 6.486, 5.955], [7.905, 10.429, 8.259], [4.1, 0.195, 9.976], [2.366, 6.455, 7.149], [0.948, 1.643, 5.905], [5.946, 8.765, 10.21], [6.363, 0.952, 9.882], [7.331, 5.355, 7.019], [8.716, 8.92, 10.563], [8.602, 1.874, 5.431], [4.191, 3.798, 10.032], [1.222, 7.476, 7.694], [6.362, 3.542, 5.37], [3.753, 7.246, 6.795], [2.174, 0.802, 6.585], [2.934, 7.744, 12.294], [5.979, 4.816, 6.3], [10.334, 9.829, 8.179], [5.356, 10.391, 7.469], [4.13, 4.898, 8.897], [1.809, 9.721, 6.556], [1.632, 6.863, 11.863], [4.567, 4.321, 11.54], [3.577, 0.885, 5.764], [9.418, 0.876, 10.211], [3.078, 4.639, 12.174], [0.586, 8.592, 16.016], [8.545, 7.534, 8.15], [7.769, 5.575, 21.189], [9.559, 2.195, 19.239], [2.517, 6.694, 21.486], [2.363, 7.026, 19.315], [2.729, 4.153, 18.706], [9.519, 1.442, 21.487], [0.912, 9.787, 17.085], [7.767, 8.101, 20.997], [5.777, 7.013, 15.514], [4.267, 4.11, 22.586], [4.259, 2.854, 21.003], [6.018, 8.066, 22.949], [2.517, 1.445, 21.487], [6.91, 2.026, 14.44], [6.02, 6.692, 21.481], [4.267, 9.359, 22.584], [2.52, 5.26, 23.016], [7.89, 4.198, 13.18], [3.605, 7.043, 13.592], [0.764, 8.1, 21.0], [7.849, 8.357, 19.023], [2.686, 0.444, 17.282], [4.312, 2.892, 18.939], [6.021, 5.258, 23.009], [0.766, 2.851, 21.005], [4.168, 6.574, 17.552], [7.613, 7.822, 15.19], [6.019, 1.443, 21.486], [9.518, 2.815, 22.957], [2.515, 8.067, 22.955], [6.018, 10.507, 23.012], [2.519, 10.509, 23.013], [4.267, 0.328, 21.194], [7.767, 2.85, 21.002], [7.723, 7.225, 17.32], [7.781, 3.742, 15.097], [7.672, 2.813, 18.736], [0.922, 2.869, 18.721], [4.27, 8.212, 18.869], [3.539, 3.273, 14.362], [6.159, 9.4, 18.89], [0.768, 9.356, 22.584], [7.768, 9.355, 22.582], [9.519, 10.505, 23.014], [6.043, 6.894, 19.332], [2.473, 5.204, 15.788], [9.481, 2.716, 15.179], [9.406, 5.918, 17.35], [9.47, 6.837, 19.288], [7.769, 0.326, 21.195], [2.245, 5.741, 17.628], [6.083, 5.802, 17.391], [9.517, 8.064, 22.952], [0.775, 8.599, 18.959], [8.052, 4.506, 17.639], [7.77, 4.109, 22.582], [6.053, 1.668, 19.376], [9.517, 5.258, 23.011], [6.844, 9.712, 15.605], [0.769, 4.107, 22.588], [2.5, 1.654, 19.334], [6.017, 2.818, 22.954], [2.552, 9.54, 19.025], [0.769, 0.324, 21.194], [0.77, 5.573, 21.195], [2.517, 2.818, 22.959], [9.52, 6.692, 21.482], [4.259, 8.103, 21.0], [9.462, 9.472, 18.995], [4.267, 5.577, 21.194], [7.639, 1.698, 17.132], [7.873, 7.742, 13.315], [7.614, 2.582, 11.549], [3.405, 0.358, 15.379], [2.594, 9.337, 12.626], [8.965, 5.997, 12.549], [1.319, 3.126, 14.738], [5.434, 0.042, 12.266], [8.778, 5.856, 15.371], [1.386, 2.048, 16.977], [9.571, 8.797, 15.482], [5.774, 4.162, 18.59], [1.828, 8.294, 15.12], [4.23, 5.219, 14.586], [5.961, 4.486, 15.817], [5.995, 0.329, 17.343], [4.75, 1.545, 13.873], [4.235, 9.36, 17.226], [4.343, 1.698, 17.378], [8.647, 0.611, 14.877], [0.402, 4.661, 17.813], [4.061, 8.721, 15.018]]}, "notes_on_the_results": {"known_limit": "Where our DFT code holds a lanthanide's 4f shell in the core, it uses pslibrary's PAW files with an added f projector. That projector was set by agreement with VASP, so a repeat in VASP isn't wholly independent. "}, "run_times": ["melt and quench of 2 cells with the learned potential PET-MAD, 64 runs (164 atoms): 3,929 to 6,379 s each on 4 vCPUs (AMD EPYC).", "r²SCAN relaxation in our DFT code, 128 runs (164 atoms): 197 to 1,053 s each on 16 vCPUs (AMD EPYC, Intel Xeon).", "HSE06 single point in our DFT code, 4 runs (164 atoms): 778 to 956 s each on 16 vCPUs (AMD EPYC, Intel Xeon)."]}